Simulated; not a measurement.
{"formula": "Mg30MnAlO32", "space_group": "P4/mmm", "property": "relaxed structure and formation energy", "method": {"name": "r²SCAN+U (U = 1.7 eV on Mn)", "program": "dft", "known_error": "On oxides and halides with a U in our tests, it missed measured formation enthalpies by 0.03 eV per atom and volumes by 1% on average. Its competing phases and elements may have used any of our builds. Put on one zero, their energies agreed within 0.13 meV per atom in nine of ten, but about one magnetic run in fifty ended in another state."}, "notes": ["A learned potential took the relaxation's first steps, and DFT finished it. No distortion of lower symmetry was looked for, except any that an order of spins or orbitals brings, so the crystal may be unstable against one.", "The hull is built from a list of measured and predicted phases of these elements, in the same method. Most of those were relaxed by a learned potential and then loosely by DFT, which in a few left the potential's cell as it was.", "The energies of the metals with a U, and of O₂, F₂ and Cl₂, each have a shift that is fitted to measured formation enthalpies.", "The states at the Fermi level are averaged over about 0.1 eV.", "A label such as Mg1 counts that element's sites, in the structure's order.", "The formation energy is relative to hcp Mg, Mn's fitted energy, fcc Al and O₂'s fitted energy.", "r²SCAN+U can choose the wrong magnetic order, or give one to a crystal that really has none."], "caution": "Some of these results are doubtful; see the notes after them.", "structure": {"cell": {"a": 8.409, "c": 8.436}, "sites": [["Mg", "1a", 0, 0, 0], ["Mg", "1b", 0, 0, 0.5], ["Mg", "2e", 0, 0.5, 0.5], ["Mg", "2f", 0, 0.5, 0], ["Mg", "4j", 0.2506, 0.2506, 0], ["Mg", "4k", 0.2499, 0.2499, 0.5], ["Mg", "8s", 0.2503, 0, 0.2492], ["Mg", "8t", 0.2513, 0.5, 0.2473], ["Mn", "1c", 0.5, 0.5, 0], ["Al", "1d", 0.5, 0.5, 0.5], ["O", "2g", 0, 0, 0.2515], ["O", "2h", 0.5, 0.5, 0.2817], ["O", "4i", 0, 0.5, 0.2544], ["O", "4l", 0.2485, 0, 0], ["O", "4m", 0.2514, 0, 0.5], ["O", "4n", 0.238, 0.5, 0], ["O", "4o", 0.2606, 0.5, 0.5], ["O", "8r", 0.2504, 0.2504, 0.2505]], "relaxed_in": "r²SCAN+U (U = 1.7 eV on Mn)", "before_relaxation": {"source": "a calculated one from the Materials Project", "space_group": "P4/mmm", "cell": {"a": 8.551, "c": 8.555}, "sites": [["Mg", "1a", 0, 0, 0], ["Mg", "1b", 0, 0, 0.5], ["Mg", "2e", 0, 0.5, 0.5], ["Mg", "2f", 0, 0.5, 0], ["Mg", "4j", 0.2489, 0.2489, 0], ["Mg", "4k", 0.2496, 0.2496, 0.5], ["Mg", "8s", 0.2499, 0, 0.2494], ["Mg", "8t", 0.2488, 0.5, 0.2498], ["Mn", "1c", 0.5, 0.5, 0], ["Al", "1d", 0.5, 0.5, 0.5], ["O", "2g", 0, 0, 0.2509], ["O", "2h", 0.5, 0.5, 0.2716], ["O", "4i", 0, 0.5, 0.2532], ["O", "4l", 0.2499, 0, 0], ["O", "4m", 0.2523, 0, 0.5], ["O", "4n", 0.2454, 0.5, 0], ["O", "4o", 0.2644, 0.5, 0.5], ["O", "8r", 0.2509, 0.2509, 0.25]]}}, "values": {"formation_energy_eV_per_atom": -2.968, "energy_above_hull_meV_per_atom": 54, "band_gap_eV": 0.0, "states_at_fermi_level_per_eV_per_atom": 0.02, "unenhanced_sommerfeld_coefficient_mJ_per_K2_per_mol_of_atoms": 0.05, "density_g_per_cm3": 3.68, "volume_Å3_per_atom": 9.32, "magnetic_order": "ferromagnetic", "kind_of_order_is_decided_in_this_method": false, "net_moment_μB_per_formula_unit": 4.02, "dimensions_of_bonding": 3, "is_polar": false, "nearest_neighbours_Å": {"Al–O": 1.84, "Mg–O": 2.0, "Mn–O": 2.2}, "neighbours": {"Mg1, Mg2, Mg3, Mg5, Mg6, Mg7 and Mg8": "6 O at 2.07 to 2.19 Å [MgO₆ octahedron, angles 80 to 101°]", "Mg4": "6 O (2 at 2.00, 2 at 2.11 and 2 at 2.15 Å) [MgO₆ octahedron]", "Mn": "6 O (4 at 2.20 and 2 at 2.38 Å) [MnO₆ octahedron]", "Al": "6 O (2 at 1.84 and 4 at 2.01 Å) [AlO₆ octahedron]", "O1, O3, O4, O5 and O8": "6 Mg at 2.07 to 2.15 Å", "O2": "1 Al at 1.84 Å, 4 Mg at 2.11 Å and 1 Mn at 2.38 Å", "O6": "5 Mg (1 at 2.00, 2 at 2.09 and 2 at 2.10 Å) and 1 Mn at 2.20 Å", "O7": "1 Al at 2.01 Å and 5 Mg (2 at 2.11, 2 at 2.13 and 1 at 2.19 Å)"}, "shortest_distances_of_other_pairs_Å": {"Mg–Mn": 2.95, "Mg–Mg": 2.96, "Mg–Al": 2.97}, "lowest_mixture_of_other_formulas": [{"formula": "MgO", "space_group": "Fm-3m", "share_of_atoms": 0.922, "formation_energy_eV_per_atom": -3.047, "structure_is_from": "the Materials Project"}, {"formula": "MgAl2O4", "space_group": "Fd-3m", "share_of_atoms": 0.055, "formation_energy_eV_per_atom": -3.339, "structure_is_from": "the Materials Project"}, {"formula": "MnO", "space_group": "Fm-3m", "share_of_atoms": 0.016, "formation_energy_eV_per_atom": -1.97, "structure_is_from": "the Materials Project"}, {"formula": "Mn", "share_of_atoms": 0.008}], "energy_above_that_mixture_meV_per_atom": 54}, "notes_on_the_results": {"notes": ["Another state ties with parallel spins, which are shown by convention.", "Through its 6 O, each Mg shares edges with 10 to 12 Mg, 0 to 1 Mn and 0 to 1 Al, and corners with 4 to 6 Mg (Mg–O–Mg 164 to 180°), 0 to 2 Mn and 0 to 2 Al. Through its 6 O, Mn shares edges with 12 Mg, and corners with 4 Mg and 2 Al. Through its 6 O, Al shares edges with 12 Mg, and corners with 4 Mg and 2 Mn.", "No other structure of this formula was found to lie lower.", "The lowest calculated mixture of competing phases rests on the fitted energy of Mn, with which that metal's compounds are usually off by 0.1 eV for each of its atoms, and seldom by over 0.3. Alloys and other metal-rich compounds of Mn are left out in r²SCAN+U, and one of them might lower the mixture.", "The magnetic order is undecided, since the lowest states are too close to rank with confidence. The spins lie 8.4 Å or more apart and hardly couple, so they would be paramagnetic at all but the lowest temperatures.", "Occupations of the d shells' natural orbitals, out of 1 for each spin, with U = 1.7 eV on Mn: Mn, majority 0.99 × 2, 0.98 × 2, 0.97 and minority 0.90, 0.07, 0.05, 0.03, 0.02.", "The electrons with a U may settle in several states, and this is the lowest that a search found in this cell. The orbitals with a U have less symmetry than the starting structure, and the atoms were free to follow.", "Its Fermi level lies about 0.2 eV above a gap of about 1.6 eV, with 1 electron between them for every 64 atoms. A functional without exact exchange, or a high symmetry, can spread out a carrier that the real crystal traps.", "The crystal comes out as a metal with its U, which suits insulators: a U favours moments, and an order of charges or orbitals that would open a gap can be missed."]}, "run_times": {"relaxation_and_ground_state": ["The learned potential PET-OMat, first guess at the structure, which DFT may not use (64 atoms): 10 s on 4 vCPUs (AMD EPYC).", "r²SCAN+U single point (64 atoms, 3×3×3 k-mesh, spin-polarised): 30 s on 16 vCPUs (AMD EPYC).", "r²SCAN+U search for the lowest filling of the orbitals, 2 runs (64 atoms, 4 k-points, spin-polarised, light settings): 3.3 to 6.3 min each on 16 vCPUs.", "r²SCAN+U search for the lowest filling of the orbitals (64 atoms, 4 k-points, spin-polarised, light settings): 59 s on 4 vCPUs (Intel Xeon).", "r²SCAN+U single point, 11 runs (spin-polarised): from 10 s (64 atoms, 16 k-points, light settings) to 90 s (128 atoms, 16 k-points, light settings) on 16 vCPUs, summing to 7.4 min.", "r²SCAN+U relaxation, 5 runs (spin-polarised): from 63 s (64 atoms, 96 k-points, 4 steps) to 7.7 min (128 atoms, 144 k-points, 3 steps) on 16 vCPUs, summing to 16 min.", "r²SCAN+U single point with band energies, 2 runs (64 atoms, 288 k-points, spin-polarised): 2.4 min (bands at 91 k-points) and 2.6 min (bands at 4 k-points) on 16 vCPUs.", "Together these used 10 vCPU-hours."]}}